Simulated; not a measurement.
{"formula": "BaMg3Ga2", "space_group": "Immm", "property": "orbital make-up of the electronic states", "method": {"name": "r²SCAN, with Löwdin's projections of the states", "program": "our DFT code", "known_error": "In our tests on 61 crystals, our DFT code and VASP agreed within 0.05 eV on a centre and 1 point on a share nine times in ten, but another choice of orbitals often changes a share by 10 to 60% of itself, and typically moves a centre by 0.1 eV, or by 0.3 for an early metal's d and 0.7 for a metal's p."}, "notes": ["Our DFT code projects the states on free atoms' orbitals, made orthogonal by Löwdin's method, and our own script averages over energy, so counts and shares are approximate.", "A shell's centre is the mean energy of the middle 80% of its filled states, over all its element's atoms, and its marks are the means around their 10% and 90% points. Its count includes its share of the bonds, so a formally empty shell has one too.", "Energies are from the Fermi level, and states are counted down to −17 eV. A shell may have gaps between its marks, so its centre is a mean and needn't be a level. Weight in a distant band can pull a mark far out, and the centre too.", "Densities of states are of both spins, and are converged to about 5%, except beside narrow peaks and in dips. Those at the Fermi level are averaged over about 0.1 eV, so beside a steep edge they take in its tail.", "The rest of the states lies in shells that aren't named, such as most elements' outer s, or in no orbital, as between the atoms. Most metals' empty p shells aren't projected on, so their neighbours' counts and shares take in part of that weight.", "The empty d shell of Ba is projected on for the shares, and not for the counts.", "The d shell of Ba is wide enough to take in part of the neighbours' states, so its weight at the Fermi level can be too high.", "These states are calculated without spin–orbit coupling, which would split Ba 5p."], "values": {"filled_shells": {"Ba 5p": {"electrons_per_atom": 6.0, "centre_eV": -13.99, "lower_mark_eV": -14.6, "upper_mark_eV": -13.7}, "Ga 4s": {"electrons_per_atom": 1.6, "centre_eV": -5.96, "lower_mark_eV": -7.6, "upper_mark_eV": -2.6}, "Ga 4p": {"electrons_per_atom": 3.6, "centre_eV": -1.75, "lower_mark_eV": -4.3, "upper_mark_eV": -0.4}}, "states_at_the_fermi_level_per_eV_per_atom": 0.35, "mean_states_per_eV_per_atom_in_ranges_from_the_fermi_level": {"−1.5 to 0 eV": 0.56, "−0.3 to 0 eV": 0.41, "0 to 0.3 eV": 0.24, "0 to 1.5 eV": 0.31}, "shares_at_the_fermi_level_percent": {"Ga 4p": 67, "Ba 5d": 17, "Ga 4s": 1, "the rest": 14}, "states_at_the_fermi_level_per_eV_per_atom_of_its_element": {"Ba 5d": 0.36, "Ga 4s": 0.016, "Ga 4p": 0.7}}, "structure": {"cell": {"a": 4.448, "b": 7.901, "c": 16.824}, "sites": [["Ba", "4i", 0, 0, 0.3956], ["Mg", "4j", 0.5, 0, 0.0822], ["Mg", "8l", 0, 0.186, 0.184], ["Ga", "4g", 0, 0.1804, 0], ["Ga", "4j", 0.5, 0, 0.2423]], "relaxed_in": "r²SCAN", "starting_structure": "a calculated one from the Alexandria database"}, "ground_state": {"method": "r²SCAN", "program": "our DFT code", "energy_above_hull_meV_per_atom": 24, "magnetic_order": "none"}, "notes_on_the_results": {"notes": ["Within 1.5 eV of the Fermi level the density of states, per eV and atom and averaged over about 0.1 eV, is highest (0.72) at −0.95 eV. It stays above half of that from −1.58 to −0.03 eV, which reaches beyond those 1.5 eV. Within 1.5 eV of the Fermi level it is lowest (0.16) at +0.65 eV.", "The remaining notes are on the crystal's structure and ground state.", "Another structure of this formula, one from Alexandria in space group C2/m, lies 15 meV per atom below the crystal."]}, "run_times": {"this_property": ["Our DFT code, r²SCAN single point with density of states, 2 runs (12 atoms, 8×8×8 k-mesh, 15×15×15 k-mesh for the density of states): 1.7 to 1.9 min each on 16 vCPUs (Intel Xeon).", "Of these, the runs added for the analysis of the shells (methods run: r²SCAN) used 30 vCPU-minutes.", "Of these, the runs added for the analysis of the Fermi level (methods run: r²SCAN) used 27 vCPU-minutes.", "A calculation may also rest on runs that weren't added for it."]}}